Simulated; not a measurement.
{"formula": "LaPdF6", "space_group": "Fm-3m", "property": "Bader charges", "method": {"name": "r²SCAN, with Bader's analysis of the density", "program": "our DFT code", "known_error": "In our tests on over 100 crystals, our DFT code's and VASP's mean charges of an element differed by 0.01 e in the median, and by about 0.3 e at most, in perchlorates, where our DFT code's match a calculation with all the electrons."}, "notes": ["Sites are numbered by element in the order of the structure's list, and are given only where an element's atoms differ by 0.05 e or more.", "A range is over the atoms of one site, which the magnetic order or its distortion makes unlike.", "A Bader charge is not an oxidation state: in a salt it's usually smaller, and in an alloy it also counts how the atoms share the space.", "Our own script averages the atoms' charges, and gives any maximum of the density on a bond between two like atoms of a non-metal or metalloid to those atoms.", "The remaining notes are on the crystal's structure and ground state.", "r²SCAN can choose the wrong magnetic order, or give one to a crystal that really has none."], "caution": "The crystal's structure or ground state is in some doubt; see the notes after the results.", "values": {"mean_charges_e": {"La": 2.4, "Pd": 1.7, "F": -0.68}, "charges_of_unlike_sites_e": {"F": {"from": -0.7, "to": -0.65}}, "mean_basin_volumes_Å3": {"La": 19.6, "Pd": 12.2, "F": 17.0}}, "structure": {"cell": {"a": 8.683}, "sites": [["La", "4a", 0, 0, 0], ["Pd", "4b", 0.5, 0.5, 0.5], ["F", "24e", 0.2674, 0, 0]], "relaxed_in": "r²SCAN", "starting_structure": "a calculated one from the Alexandria database"}, "ground_state": {"method": "r²SCAN", "program": "our DFT code", "energy_above_hull_meV_per_atom": 149, "magnetic_order": "antiferromagnetic", "kind_of_order_is_decided_in_this_method": false}, "notes_on_the_results": {"notes": ["The basins leave out 18% of the cell, where the density is under 0.001 electrons per bohr³.", "The remaining notes are on the crystal's structure and ground state.", "The magnetic order is undecided, since the lowest states are too close to rank with confidence.", "A distortion to a lower symmetry strains the crystal by up to 1.1% and shifts atoms by up to 0.08 Å, which is averaged out in the structure that is given.", "Without a U, the gap in r²SCAN of a compound with moments on an open d shell can be several times too narrow."]}, "run_times": {"this_property": ["Our DFT code, r²SCAN single point with Bader charges (16 atoms, 108 k-points, spin-polarised): 11 s on 16 vCPUs (AMD EPYC)."]}}